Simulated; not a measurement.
{"formula": "LaAuOSe", "space_group": "Cmme", "property": "surface energy and band edges", "of": {"face": "(0 0 1)", "termination": "half a plane of Au, with Se at 2.01 Å beneath it as cut"}, "method": {"name": "r²SCAN on a slab, with HSE06 for the band edges that are marked so", "program": "dft", "known_error": "In our tests on ten faces, ionisation energies were on average 0.4 eV off in HSE06 and 0.8 in r²SCAN, and up to 1.1 and 1.7 too low (MgO), and seven faces' affinities 0.3 and 0.4 eV off on average, and up to 0.9 and 1.2; the surface energy is untested."}, "notes": ["The cut leaves half of one plane on each side, and a face that ends in a whole plane can have very different values.", "The cut breaks 11.5 Au–Se (2.49 Å) bonds per nm², besides 11.5 Au–Au (2.94 Å) contacts, for the two new faces together.", "The slab is bare and stoichiometric. A learned potential (PET-OMat) chose its cut and starting positions, from which r²SCAN relaxed it, with its middle held. A reconstruction may have been missed.", "The values leave out spin–orbit coupling.", "The remaining notes are on the crystal's structure and ground state.", "In our tests on compounds of Rh, Ir, Pd, Pt or Au with oxygen or a halogen, the gap in r²SCAN was typically 30 to 50% narrower than HSE06's, which may itself be too wide."], "caution": "Some of these results are doubtful; see the notes after them.", "structure": {"cell": {"a": 5.89, "b": 5.915, "c": 9.538}, "sites": [["La", "4g", 0, 0.25, 0.3747], ["Au", "4e", 0.25, 0.25, 0], ["O", "4b", 0.25, 0, 0.5], ["Se", "4g", 0, 0.25, 0.7895]], "relaxed_in": "r²SCAN", "starting_structure": "a calculated one from the Open Quantum Materials Database", "slab": {"atoms": 48, "thickness_A": 28.6, "surface_cell": {"a": 5.89, "b": 5.91, "gamma": 90.0}}}, "values": {"surface_energy_J_per_m2": 0.41, "ionisation_energy_eV": 5.63, "electron_affinity_eV": 4.49, "ionisation_energy_hse06_eV": 5.95, "electron_affinity_hse06_eV": 4.36, "gap_at_face_eV": 1.14, "tensile_surface_stress_averaged_over_directions_N_per_m": -0.5, "outer_atoms_move_out_from_slab_middle_A": {"Au": -1.17}}, "ground_state": {"method": "r²SCAN", "program": "dft", "energy_above_hull_meV_per_atom": 0, "magnetic_order": "none"}, "notes_on_the_results": {"notes": ["Relaxing forms new Au–Se bonds of 2.45 Å in place of severed ones.", "It moves Au atoms by up to 1.9 Å, so the values are of a face that has rearranged, and may no longer end as it was cut."]}, "run_times": {"this_property": ["The learned potential PET-OMat, first guess at the structure, which DFT may not use (8 atoms): 9 s on 4 vCPUs (AMD EPYC).", "The learned potential PET-OMat, screening and relaxations of candidate slabs, 4 runs (at most 128 atoms): from 60 s (1 face) to 3.7 min (13 faces) on 16 vCPUs, summing to 7.1 min.", "r²SCAN relaxation in a fixed cell, 8 runs (cell with vacuum): from 19 s (32 atoms, 9 k-points, 4 steps) to 73 s (80 atoms, 4 k-points, 7 steps) on 16 vCPUs (AMD EPYC), summing to 6.1 min.", "r²SCAN single point, 13 runs: from 22 s (48 atoms, 4 k-points, cell with vacuum) to 2.1 min (48 atoms, 100 k-points, cell with vacuum) on 16 vCPUs (AMD EPYC), summing to 8.7 min.", "r²SCAN single point, 5 runs: from 14 s (8 atoms, 96 k-points) to 33 s (40 atoms, 3 k-points, cell with vacuum) on 4 vCPUs (AMD EPYC), summing to 1.9 min.", "r²SCAN single point with band energies, 4 runs (cell with vacuum): from 1.9 min (64 atoms, 8 k-points, bands at 18 k-points) to 2.9 min (80 atoms, 6 k-points, bands at 17 k-points) on 16 vCPUs (AMD EPYC), summing to 9.3 min.", "r²SCAN single point with band energies, 2 runs (8 atoms, bands at 1 k-point): 8 s (75 k-points) and 11 s (147 k-points) on 4 vCPUs (AMD EPYC).", "HSE06 single point with band energies (8 atoms, 147 k-points, bands at 6 k-points): 26 s on 16 vCPUs (AMD EPYC).", "HSE06 single point, 4 runs (cell with vacuum): from 67 s (40 atoms, 3 k-points) to 2.4 min (48 atoms, 4 k-points) on 16 vCPUs (AMD EPYC), summing to 6.6 min.", "Together these used 10 vCPU-hours.", "These runs were for 5 cuts of its faces together."]}}